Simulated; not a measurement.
{"formula": "CaNiCu11", "space_group": "C2/m", "property": "optical response and colour of a metal", "method": {"name": "r²SCAN", "program": "dft", "known_error": "In our tests on 21 metals, its reflectance near 633 nm missed the measured one by 4 percentage points in the median, but by 19 to 28 in copper, TiN and AuAl₂, and in an earlier test by 38 in VN."}, "notes": ["The spectrum is that of independent particles, without local fields or spin–orbit coupling. The free electrons' damping isn't calculated, but taken as 0.1 eV. The transitions between bands are smeared by 0.1 eV, and their lifetimes, which would smooth peaks and dips, are left out.", "A reflectance is a flat surface's at normal incidence, and the colour is that of its mirror reflection in daylight. They and ε are means over polarisations. The film is free-standing and has that mean ε, and the sunlight is AM1.5G. The sphere is far smaller than the wavelength, and a value for a range is a mean over photon energy.", "r²SCAN puts the filled d bands of Cu too high, so any transitions from them begin too low, in a true metal by some tenths of an eV.", "The lowest plasmon is taken as the first energy at which ε₁ rises through zero with an ε₂ under 2, or under 5 if that zero is sharp. The strongest peak of energy loss can lie far higher. Over 8 eV ε₁ often grazes zero, so the plasmon can be many eV wide, and another zero could have counted. Its energy hasn't been tested against measurement."], "values": {"unscreened_plasma_energy_of_free_electrons_eV": 5.54, "least_unscreened_plasma_energy_over_polarisations_eV": 5.32, "polarisation_of_plasmon_and_onset": "none, as they are those of the mean ε", "lowest_plasmon_eV": 8.12, "interband_onset_eV": null, "reflectance_percent": {"450 nm": 57, "550 nm": 63, "633 nm": 66, "650 nm": 67}, "permittivity_at_633_nm": {"ε1": -10, "ε2": 14}, "interband_ε2": {"0.5 eV": 94, "0.75 eV": 56, "1 eV": 39, "1.25 eV": 25, "1.5 eV": 18, "2 eV": 13, "3 eV": 9.4, "5 eV": 4.5}, "plasmonic_quality_−ε1/ε2_at_633_nm": 0.74, "colour_CIELAB": {"L*": 83, "a*": 1, "b*": 5, "C*": 5}, "sunlight_absorbed_by_an_opaque_piece_percent": 28, "daylight_through_a_10_nm_film_percent": 30, "width_of_hyperbolic_range_eV": 0.0, "absorption_of_a_small_sphere_in_water_um2_per_um3": {"400 to 700 nm": 21, "700 to 1350 nm": 3.6}, "mean_interband_ε2_from_800_to_2500_nm": 42}, "structure": {"cell": {"a": 4.775, "b": 11.815, "c": 6.361, "beta": 111.36}, "sites": [["Ca", "2a", 0, 0, 0], ["Ni", "2c", 0, 0, 0.5], ["Cu", "2d", 0, 0.5, 0.5], ["Cu", "4e", 0.25, 0.25, 0], ["Cu", "8j", 0.1147, 0.387, 0.2276], ["Cu", "8j", 0.1702, 0.1769, 0.3573]], "relaxed_in": "r²SCAN", "starting_structure": "a calculated one from the Alexandria database"}, "ground_state": {"method": "r²SCAN", "program": "dft", "energy_above_hull_meV_per_atom": 26, "magnetic_order": "none"}, "notes_on_the_results": {"notes": ["The free electrons' plasma energy is 5.54 eV (5.7 at 15° from c, 5.6 along b and 5.3 at 37° from a). With the transitions between bands, the lowest plasmon lies at 8.12 eV, where the mean ε₁ rises through zero and ε₂, with the free electrons' part, is 1.7.", "The mean ε₂ of the transitions between bands is already over 1 at 0.3 eV, the lowest energy that is looked at, so no onset is given. A clear window, in which it stays under 1 just above the plasmon, is looked for only where the plasmon lies under 5 eV.", "At 633 nm, depending on the polarisation, the reflectance runs from 65 to 68%, a contrast of 3 points.", "The absorption of a small sphere of it in water has no strong, clear peak between 0.5 and 5 eV, but rises to 108 μm² per μm³ by 5 eV. The sphere's plasmon needs ε₁ near −3.5 and a small ε₂.", "From 7.82 eV to 8 eV, the highest that is looked at, ε₁ is negative for one polarisation and positive for another. But to count as hyperbolic it has to be larger in size than ε₂ in both, and no such range is 0.05 eV wide. Within that stretch it comes nearest at 7.99 eV, where ε is −0.54 + 1.9i along a and 0.09 + 1.8i along b."]}, "run_times": {"this_property": ["r²SCAN single point with independent-particle optics (13 atoms, 420 k-points, 184 bands, k·p interpolation between the k-points): 2.6 min on 16 vCPUs (Intel Xeon)."]}}